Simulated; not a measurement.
{"formula": "HgTiI3", "space_group": "P-6c2", "property": "altermagnetism and spin splitting", "method": {"name": "r²SCAN+U+rVV10 (U = 1.4 eV on Ti)", "program": "dft", "known_error": "Its classing of a given order agreed with a second analysis for all 137 antiferromagnets in our tests, and r²SCAN overstated the largest splitting by 40% in the one metal that we set against photoemission (Yang et al., arXiv:2405.12575)."}, "notes": ["These values belong to the calculated collinear order, which may well not be the real one, and another order would have others.", "The remaining notes are on the crystal's structure and ground state.", "In our tests on five chlorides and bromides, the gap in r²SCAN with a U was up to 1.5 eV too narrow.", "r²SCAN+U+rVV10 can choose the wrong magnetic order, or give one to a crystal that really has none.", "A U can give moments to a compound with one d electron that really has none, as it does the metal SrVO₃, and VO₂, whose ions really pair."], "structure": {"cell": {"a": 8.521, "c": 6.679}, "sites": [["Hg", "2a", 0, 0, 0], ["Ti", "2c", "1/3", "2/3", 0], ["I", "6k", 0.0571, 0.4103, 0.25]], "relaxed_in": "r²SCAN+U+rVV10 (U = 1.4 eV on Ti)", "starting_structure": "a calculated one, made by putting other elements into a structure from the Materials Project or the Crystallography Open Database and relaxing it with the learned potential PET-OMat"}, "values": {"is_altermagnet": true, "largest_spin_moment_within_a_sphere_μB": 0.92, "wave_type": "g", "mean_splitting_in_the_top_1_eV_of_filled_states_eV": 0.02, "mean_splitting_in_the_bottom_1_eV_of_empty_states_eV": 0.014, "largest_splitting_in_those_filled_states_eV": 0.091, "is_clearly_below_other_sorts_of_order": false, "best_other_order_less_best_altermagnet_meV_per_magnetic_atom": 0.0}, "ground_state": {"method": "r²SCAN+U+rVV10", "program": "dft", "energy_above_hull_meV_per_atom": 122, "magnetic_order": "antiferromagnetic"}, "notes_on_the_results": {"notes": ["In the calculated order, spins are opposed in all of the Ti–Ti pairs at 3.34 Å. The real crystal's pattern can be another.", "It is an altermagnet, of g-wave type. No translation or inversion takes one spin's atoms to the other's, but a sixfold rotoinversion does. So the two spins' bands are split, with a sign that changes across four surfaces through Γ. Of the orders that were searched, the best that isn't an altermagnet lies within 1 meV per Ti of it, which is too close to rank. That compares the best order of each sort on the structure and k-points of the search's rougher runs, and so leaves out what each gains by relaxing. The two oppose about the same shares of the near pairs of spins, so a list of orders by those shares may show them as one. An order that alternates from cell to cell is no altermagnet. For each of the 3 distinct ways to double the cell, the one that is most like this order was also run, with no atom moved from this order's own relaxed structure. The lowest of those, which alternates across the (100) planes, lies within 1 meV per Ti of it, which is too close to rank. The energy that is given for the best other order counts the lowest of the doubled cells too.", "The splittings leave out spin–orbit coupling, and are between each band and the same band of the other spin at its k-point. A mean splitting is over a mesh of 251 k-points that is skewed to keep off the planes where symmetry allows no splitting. The largest splitting found in the top 1 eV of the filled states is 0.091 eV, between −0.82 and −0.73 eV from the valence top, at a point near k = (0.29, 0.24, 0.37). Bands are paired in order of energy, which understates a splitting where they cross. Here k is in the reciprocal axes of the conventional cell."]}, "run_times": {"this_property": ["r²SCAN+U+rVV10 single point with band energies (10 atoms, 150 k-points, bands at 125 k-points, spin-polarised): 59 s on 16 vCPUs (Intel Xeon).", "r²SCAN+U+rVV10 single point, 4 runs (spin-polarised): from 13 s (10 atoms, 96 k-points) to 36 s (20 atoms, 48 k-points) on 16 vCPUs, summing to 81 s.", "Together these used 37 vCPU-minutes."]}}